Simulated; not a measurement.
{"formula": "YbIn3", "space_group": "Pm-3m", "property": "relaxed structure and ground state", "method": {"name": "LDA", "program": "dft", "in_general": "The crystal is relaxed with density functional theory in a plane-wave PAW code, using LDA, the local density approximation, with spin. DFT starts from a learned potential's guess (PET-MAD or PET-OMat) where that lies near the starting structure, and from the starting structure too where the guess goes far. A few collinear magnetic orders are tried wherever a moment survives, and the relaxation keeps the starting symmetry unless such an order lowers it. All this is at 0 K, for perfectly ordered crystals, without zero-point energy, spin–orbit coupling, a Hubbard U or long-range dispersion forces.", "caveats": ["Its PAW files were made for PBE, and in tests two programs' LDA formation energies typically differed by 0.01 eV per atom, and by 0.02 in oxides."]}, "notes": ["Yb's 4f electrons are in the valence. Functionals often place such levels poorly, and we haven't tested LDA on them."], "structure": {"cell": {"a": 4.49}, "sites": [["Yb", "1a", 0, 0, 0], ["In", "3c", 0, 0.5, 0.5]], "relaxed_in": "LDA", "starting_structure": "a measured one from the Crystallography Open Database", "before_relaxation": {"space_group": "Pm-3m", "cell": {"a": 4.611}, "sites": [["Yb", "1a", 0, 0, 0], ["In", "3c", 0, 0.5, 0.5]]}}, "values": {"volume_Å3_per_atom": 22.62, "density_g_per_cm3": 9.5, "formation_energy_eV_per_atom": -0.457, "band_gap_eV": 0.0, "magnetic_order": "none"}, "measured": ["Measured at an unlisted temperature: a = 4.611 Å (Buschow et al., Journal of Chemical Physics 50, 137, 1969; COD 1537967). The relaxed volume is 7.7% smaller."], "notes_on_the_results": {"notes": ["Relaxed YbIn₃: space group Pm-3m, 4 atoms in the primitive cell, 22.62 Å³ per atom, 9.50 g/cm³", "Neighbours: Yb has 12 In at 3.17 Å [cuboctahedron]. In has 4 Yb at 3.17 Å and 8 In at 3.17 Å [cuboctahedron].", "Formation energy: −0.457 eV per atom, from fcc Yb (space group Fm-3m) and tetragonal In (space group I4/mmm).", "Magnetism: no moments. No lower state came from starting with parallel or opposed spins.", "Band gap (LDA): none, so it is a metal. The density of states at the Fermi level, averaged over about 0.1 eV, is 0.40 per eV per atom."]}, "run_times": {"this_calculation": ["LDA single point, 8 runs: from 1 s (4 atoms, 500 k-points, light settings) to 39 s (8 atoms, 250 k-points, spin-polarised, light settings) on 4 vCPUs, summing to 69 s.", "LDA relaxation, 2 runs (4 atoms): 7 s (500 k-points, 5 steps) and 10 s (2,916 k-points, 2 steps) on 4 vCPUs (AMD EPYC).", "LDA single point with band energies (4 atoms, 500 k-points, bands at 118 k-points): 4 s on 4 vCPUs (AMD EPYC).", "Together these used 6.0 vCPU-minutes."]}}